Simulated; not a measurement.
{"formula": "Ba3Ir4Sn16", "space_group": "I4/mmm", "property": "Bader charges", "method": {"name": "r²SCAN, with Bader's analysis of the density", "program": "our DFT code", "known_error": "In our tests on over 100 crystals, our DFT code's and VASP's mean charges of an element differed by 0.01 e in the median, and by about 0.3 e at most, in perchlorates, where our DFT code's match a calculation with all the electrons."}, "notes": ["Sites are numbered by element in the order of the structure's list, and are given only where an element's atoms differ by 0.05 e or more.", "A Bader charge is not an oxidation state: in a salt it's usually smaller, and in an alloy it also counts how the atoms share the space.", "Our own script averages the atoms' charges, and gives any maximum of the density on a bond between two like atoms of a non-metal or metalloid to those atoms.", "Electrons between the atoms, as in an electride, count as an atom's unless the density has a maximum there.", "The values leave out spin–orbit coupling.", "The remaining notes are on the crystal's structure and ground state.", "r²SCAN puts grey tin, the reference for Sn, about 0.1 eV per atom too far below white tin, the metal (against the real difference in Mehl et al., arXiv:2010.07168). So a metal's formation energy can be about 0.1 eV too high for each Sn atom, as our fit to measured intermetallics also finds, with a wide scatter. That changes its energy above the hull only where elemental Sn is a competing phase."], "structure": {"cell": {"a": 7.13, "c": 24.77}, "sites": [["Ba", "2a", 0, 0, 0], ["Ba", "4d", 0, 0.5, 0.25], ["Ir", "8g", 0, 0.5, 0.0891], ["Sn", "4e", 0, 0, 0.1971], ["Sn", "4e", 0, 0, 0.3084], ["Sn", "8j", 0.2131, 0.5, 0], ["Sn", "16m", 0.2443, 0.2443, 0.1249]], "relaxed_in": "r²SCAN", "starting_structure": "a guess, made by putting other elements into another crystal's structure, and relaxing or resizing it with learned potentials"}, "values": {"mean_charges_e": {"Ba": 1.32, "Ir": -1.34, "Sn": 0.09}, "charges_of_unlike_sites_e": {"Ba1": 1.35, "Ba2": 1.3, "Sn1": -0.58, "Sn2": -0.46, "Sn3": 0.27, "Sn4": 0.3}, "mean_basin_volumes_Å3": {"Ba": 29.7, "Ir": 26.5, "Sn": 27.2}}, "ground_state": {"method": "r²SCAN", "program": "our DFT code", "energy_above_hull_meV_per_atom": 45, "magnetic_order": "none"}, "run_times": {"this_property": ["Our DFT code, r²SCAN single point with Bader charges (23 atoms, 147 k-points): 39 s on 16 vCPUs (Intel Xeon)."]}}